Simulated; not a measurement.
{"property": "binding of a point defect to a dislocation", "host": "BAs", "host_structure": "zinc-blende", "dislocation": "90° Shockley partial", "burgers_vector": "1/6⟨112⟩, 1.95 Å long", "line": "⟨110⟩", "glide_plane": "{111}", "core": "B core", "form": "glide set, with the double-period reconstruction", "defect": "P in place of As", "series": ["Substitutes for As, and its vacancy, at the 90° Shockley partial (B core; double period) in BAs, by defect", "P in place of As at the dislocations of BAs, by dislocation"], "definition": "The defect's energy in the perfect crystal less that at its best place found at the core, each over the same cell without it, so that a positive value means attraction. The defect is defined by the atoms added and removed, and may take any shape. The main value has the Fermi level at the middle of each method's own gap, and on each side the charge that HSE06 makes stable there, among those found. The cores' own bands keep their filling.", "cell": "A periodic cell of 576 atoms, 13.5 Å long along the line, has two straight dislocations of opposite sign, joined by a ribbon of intrinsic stacking fault. Each lies 17 Å from the nearest other, and the cell was strained to cancel its mean stress, except along the line. The two cores are chemically unlike, and can carry opposite charges, which shifts each one's electrostatic potential. One dislocation takes the defect.", "method": "Plane-wave PAW DFT in our DFT code, at 0 K, with no vibrations or spin–orbit coupling. Every run has a cutoff of 330 eV (the middle of its fade, and below the program's default for many elements), with our DFT code's larger frozen core for As, and Gaussian smearing of 0.01 eV. r²SCAN relaxed the structures, at its own lattice. The values in HSE06 and a dielectric-dependent r²SCAN hybrid (10.7% exact exchange, which is 1/ε∞ in r²SCAN) are single points on those. Each supercell's energy follows our DFT code's search for lower electronic states, magnetic ones included. The reference is a perfect supercell of 576 atoms with the same length along the line. Forces are under 0.02 eV/Å, at the k-point (¼, ¼, ¼). Charged cells have Kumagai and Oba's correction, with r²SCAN's static permittivity (a mean of 9.4), and the two cells are aligned by the potential at the atoms farthest from the cores. A charge counts only where our own test finds its carriers bound to the defect, and not spread through the cell or along a core. A carrier that only a hybrid's own relaxation would trap is missed.", "search": "At the core the learned potential PET-MAD made 65 relaxations, from unlike sites and from random leaps. At each charge of the main search another learned potential relaxed 45 starts. DFT relaxed 14 structures: the lowest of those and some sites picked for their strain or bonding, and at other charges its own lowest and some with a bond opened. The perfect crystal was searched likewise, with 3 in DFT.", "known_errors": "This kind of calculation missed its small check against measurements. In Si, r²SCAN binds neutral O 44% and neutral B 90% more strongly than measured, and neutral Au 53% more weakly, though measurements average over sites. A weaker check of sites, mostly against images of nitride alloys, passed with 9 of 10: in eight cases in GaN, AlN and diamond (four from one experiment) r²SCAN puts the solute on the observed side of the core, as its size alone would, and in GaN it picks the dislocation that gathers more Al, but not the one that gathers more Mg. Binding energies in other hosts, and the charge levels, are unchecked. In 15 repeats, a cell with 1.8 times the atoms changed r²SCAN's binding by 0.025 eV (3%) on average, and by up to 0.08 eV (20%) for a charged dopant in GaAs. In 5, a longer line changed it by 0.016 eV (1%) on average. In 29 random cases, two searches from different seeds, one twice as wide and neither with exchanges of atoms, gave main values within 0.05 eV in 25. For a vacancy and an interstitial in SiC they differed by 0.6 and 0.7 eV (19 and 66%). In 6 cases the energy at some charge differed by over 0.1 eV, so the other charges and the levels are less sure. On 67 bindings in 14 semiconductors, r²SCAN in VASP differed by 0.024 eV (2%) on average, and at most by 0.18 eV (43%), for Cu in InP. That leaves out five in which VASP ended in another spin state, and those in which it gave no value. In 58 tests of r²SCAN, PBEsol and RPBE on small cells, these settings gave forces within 0.5% of those at 600 eV with the default cores.", "doubts": ["Some of these results are doubtful; see the notes after them."], "charge": {"at_the_core": 0, "in_the_perfect_crystal": 0}, "binding_energy_eV": {"r²SCAN": 0.21, "HSE06": 0.21, "dielectric-dependent r²SCAN hybrid": 0.21}, "by_charge": {"+2": {"r²SCAN at the core": "leaves holes in a band", "r²SCAN in the perfect crystal": "leaves holes in a band"}, "0": {"r²SCAN at the core": "4 B at 1.92–1.98 Å, 0.0 μB", "r²SCAN in the perfect crystal": "4 B at 1.99 Å, 0.0 μB", "binding_eV": {"r²SCAN": 0.21, "HSE06": 0.21}}, "−2": {"r²SCAN at the core": "changes the other dislocation's bonds, probably by passing carriers to it", "r²SCAN in the perfect crystal": "leaves electrons in a band"}}, "charge_levels": {"about": "Transitions between the charges that count, in eV above the perfect crystal's valence edge, so with no shallow, hydrogen-like ones. HSE06 has only the charges that r²SCAN makes stable, or nearly so, in or near its gap, at the core or in the crystal. The core's are given only within the window in which the clean core stays neutral, as judged by the clean array's bands and by opening a bond to trap two carriers.", "r²SCAN": {"crystal's_gap": 1.4, "in_the_perfect_crystal": "none found", "window": [0.11, 0.54], "at_the_core": "none found", "binding_eV_with_the_Fermi_level_at_the_window's_ends": [0.21, 0.21]}, "HSE06": {"crystal's_gap": 1.84, "in_the_perfect_crystal": "none found", "window": [0.13, 0.98], "at_the_core": "none found", "binding_eV_with_the_Fermi_level_at_the_window's_ends": [0.21, 0.21]}}, "by_place": {"about": "r²SCAN's binding at each unlike place that it relaxed, with the charge 0 there and in the perfect crystal.", "columns": ["x from the core's middle (Å)", "y", "the clean site's volume (% over the crystal's)", "nearest atoms", "binding (eV)"], "rows": [[2.0, 4.9, -4.8, "4 B at 1.92–1.98 Å", 0.21], [2.8, 2.2, -4.2, "4 B at 1.94–1.99 Å", 0.18], [-0.1, 2.2, -1.4, "4 B at 1.94–2.04 Å", 0.08], [9.7, 7.6, 0.3, "4 B at 1.99–2.00 Å", -0.01, "between the dislocations"], [0.6, -0.6, 5.2, "4 B at 1.95–2.11 Å", -0.13], [-2.0, -3.4, 8.6, "4 B at 2.00–2.14 Å", -0.33]]}, "structures_in_r²SCAN": {"about": "Of the main states. Atoms are given in Å from the guest, with z along the line, and at the core y normal to {111}. The crystal's nearest neighbours are 2.07 Å apart. A Löwdin charge depends on its basis, and suits only a comparison of the two places.", "clean_core": {"period_ang": 6.77, "in_6.77_ang_of_line": {"rings_of_3_4_5_or_7_atoms": {"5": 4, "7": 8}, "atoms_without_their_four_usual_neighbours": {"B bonded to 3 As and 1 B": 4}}, "shortest_and_longest_bonds_ang": {"B–As": [2.0, 2.22], "B–B": [1.79, 1.79]}, "least_and_greatest_bond_angle_deg": [91, 134]}, "at_the_core": {"ang_from_the_core's_middle": 5.3, "side": "the extra half-plane's (compressed)", "clean_site's_Voronoi_volume_percent_over_the_crystal's": -4.8, "clean_site's_neighbours": {"B": 4}, "nearest_atoms": "4 B at 1.92–1.98 Å", "ang_off_its_site": 0.01, "host_atoms_that_moved_over_0.3_bonds": 0, "Lowdin_charge_e": 0.69, "moment_added_to_the_cell_muB": 0.0, "atoms": ["P 0.00 0.00 0.00", "B -0.03 -1.92 -0.01", "B 1.86 0.61 0.01", "B -0.92 0.64 1.62", "B -0.92 0.62 -1.64", "As -2.86 -0.01 1.61", "As -0.95 2.66 -1.69", "As 1.94 2.65 0.01", "As -0.95 2.67 1.68", "As 2.84 -0.10 1.69", "As 0.86 -2.73 -1.66", "As 2.85 -0.08 -1.68", "As -1.87 -2.74 -0.16", "As -2.87 -0.02 -1.73", "As -0.03 -0.07 3.35", "As 0.82 -2.80 1.67", "As -0.03 -0.07 -3.38"]}, "in_the_perfect_crystal": {"nearest_atoms": "4 B at 1.99 Å", "ang_off_its_site": 0.0, "host_atoms_that_moved_over_0.3_bonds": 0, "Lowdin_charge_e": 0.65, "moment_added_to_the_cell_muB": 0.0, "relaxation_volume_from_the_cell's_pressure_ang3": -4.4, "atoms": ["P 0.00 0.00 0.00", "B 0.00 -1.99 0.00", "B 1.88 0.66 0.00", "B -0.94 0.66 -1.63", "B -0.94 0.66 1.63", "As 0.97 -2.74 1.69", "As 0.97 -2.74 -1.69", "As 2.91 0.00 1.69", "As -1.95 -2.74 0.00", "As 2.91 0.00 -1.69", "As 1.94 2.75 0.00", "As -0.97 2.75 1.68", "As -2.92 0.00 -1.68", "As -0.97 2.75 -1.68", "As -2.92 0.00 1.68", "As 0.00 0.00 -3.37", "As 0.00 0.00 3.37"]}}, "notes_on_the_results": {"doubts": ["In r²SCAN the clean cell would itself take up charge at that Fermi level, so the neutral line isn't the true reference there."]}, "run_times": ["r²SCAN relaxation of the host alone in the dipole's cell, with a search for lower electronic states, in our DFT code (576 atoms): 20 s on one H100.", "a search of a defect's sites and shapes, with the learned potential PET-MAD, 2 runs (576 atoms): 208 to 298 s each on 16 vCPUs (AMD EPYC 9755).", "r²SCAN relaxation of the defect in the dipole's cell, with a search for lower electronic states, in our DFT code, 14 runs (576 atoms): 20 to 37 s each on one H100.", "relaxations with a learned potential, and not DFT, 6 runs (576 atoms): 2 to 6 s each on one shared H100.", "HSE06 single point of the defect in the dipole's cell, with a search for lower electronic states, in our DFT code (576 atoms): 34 s on one H100.", "HSE06 single point of the host alone in the dipole's cell, with a search for lower electronic states, in our DFT code (576 atoms): 34 s on one H100.", "r²SCAN relaxation of carriers that the clean core traps, in the dipole's cell, with a search for lower electronic states, in our DFT code, 2 runs (576 atoms): 23 to 40 s each on one H100.", "dielectric-dependent r²SCAN hybrid single point of the defect in the dipole's cell, with a search for lower electronic states, in our DFT code (576 atoms): 42 s on one H100.", "dielectric-dependent r²SCAN hybrid single point of the host alone in the dipole's cell, with a search for lower electronic states, in our DFT code (576 atoms): 42 s on one H100.", "r²SCAN relaxation of the host alone in the perfect supercell, with a search for lower electronic states, in our DFT code (576 atoms): 20 s on one H100.", "r²SCAN relaxation of the defect in the perfect supercell, with a search for lower electronic states, in our DFT code, 3 runs (576 atoms): 20 to 24 s each on one H100.", "HSE06 single point of the defect in the perfect supercell, with a search for lower electronic states, in our DFT code (576 atoms): 36 s on one H100.", "HSE06 single point of the host alone in the perfect supercell, with a search for lower electronic states, in our DFT code (576 atoms): 38 s on one H100.", "dielectric-dependent r²SCAN hybrid single point of the defect in the perfect supercell, with a search for lower electronic states, in our DFT code (576 atoms): 46 s on one H100.", "dielectric-dependent r²SCAN hybrid single point of the host alone in the perfect supercell, with a search for lower electronic states, in our DFT code (576 atoms): 47 s on one H100."]}